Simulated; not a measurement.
{"formula": "Au2Sn2Sb", "space_group": "Cc", "property": "plasma frequency and Fermi velocity", "method": {"name": "r²SCAN+rVV10", "program": "The DFT code and BoltzTraP2 26.3.1", "known_error": "In our tests on 28 metals, its plasma frequencies missed the measured ones by 13% in the median and were mostly too high, most of all in the magnets Fe and FeSn, at 1.7 and 2.6 times the measured."}, "notes": ["BoltzTraP2 interpolated the bands from 1720 irreducible k-points. The sums over the Fermi surface are at 300 K, without spin–orbit coupling. The plasma frequency is Drude's, unscreened. All electrons are taken to have one mean free path λ, which isn't calculated. Correlations that make electrons heavier are left out."], "values": {"plasma_frequency_eV": 4.28, "rms_fermi_velocity_1e5_m_per_s": 6.83, "resistivity_times_mean_free_path_1e-16_ohm_m2": 19.3, "lowest_plasma_frequency_eV": 3.93, "highest_plasma_frequency_eV": 4.69, "resistivity_times_mean_free_path_along_best_axis_1e-16_ohm_m2": 16.8, "resistivity_times_mean_free_path_along_worst_axis_1e-16_ohm_m2": 22.6}, "structure": {"cell": {"a": 11.238, "b": 7.472, "c": 6.881, "beta": 121.25}, "sites": [["Au", "4a", 0, 0.2417, 0], ["Au", "4a", 0.1757, 0.2542, 0.7851], ["Sn", "4a", 0.0796, 0.4255, 0.3864], ["Sn", "4a", 0.4174, 0.4241, 0.0745], ["Sb", "4a", 0.2623, 0.0688, 0.2065]], "relaxed_in": "r²SCAN+rVV10", "starting_structure": "a calculated one from the Alexandria database"}, "ground_state": {"method": "r²SCAN+rVV10", "program": "dft", "energy_above_hull_meV_per_atom": 94, "magnetic_order": "none"}, "notes_on_the_results": {"notes": ["The plasma frequency is 4.69 eV along b, 4.20 at 9° from the normal to the ab plane and 3.93 at 9° from a, with a root mean square of 4.28. On their own k-mesh, these sums have 0.37 states per eV and atom at the Fermi level.", "The resistivity times λ is 16.8 × 10⁻¹⁶ Ω m² along b, 19.4 at 15° from the normal to the ab plane and 22.6 at 15° from a, with a harmonic mean of 19.3."]}, "run_times": {"this_property": ["r²SCAN+rVV10 single point with band energies, 8 runs (10 atoms, 192 k-points): from 12 s (bands at 100 k-points) to 87 s (bands at 860 k-points) on 16 vCPUs, summing to 6.7 min.", "BoltzTraP2, band interpolation and Boltzmann transport, 4 runs (10 atoms): from 6 s (4 bands, 100 irreducible k-points) to 15 s (5 bands, 1,720 irreducible k-points) on 4 vCPUs (AMD EPYC), summing to 34 s.", "Together these used 1.8 vCPU-hours."]}}